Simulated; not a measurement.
{"property": "adsorption energy", "adsorbate": "Ta(NMe2)5", "adsorbate_name": "pentakis(dimethylamido)tantalum", "adsorbate_formula": "C10H30N5Ta", "surface": "bare MgO(100)", "series": ["Adsorption of compounds of Ta on bare MgO(100), changing the ligands", "Adsorption of Ta(NMe2)5 on bare oxides, changing the oxide"], "definition": "The energy of the slab with one adsorbate, less those of the relaxed clean slab and the free adsorbate, so that a negative one means binding. It has no zero-point, thermal or spin–orbit term.", "method": "Plane-wave PAW DFT, with a dipole correction and Gaussian smearing of 0.01 eV, extrapolated to none. r²SCAN+rVV10 relaxed the slabs at a cutoff of 570 eV with the Γ point. rev-vdW-DF2, RPBE-D3, HSE06-D3 and ωB97M-V are self-consistent single points on those structures, at 510 eV (570 for ωB97M-V). D3 is the dftd3 library's, with zero damping for RPBE and Becke–Johnson damping for HSE06. The free adsorbate is in a box, at Γ, relaxed from a conformer that the learned potential OrbMol chose. The DFT code's cutoffs are the middle of a smooth edge, and its single points have its search for lower electronic states. The slab's runs have no spin, and that with the adsorbate was tested for a magnetic state.", "slab": "The slab was cut from the bulk crystal, with 3 planes, of which the lowest is held. Its back is bare and relaxed. Its cell has 48 Mg and 48 O, and one adsorbate on one side, which is 0.71 per nm².", "search": "The learned potential PET-MAD with D3 and another learned potential proposed poses from 240 starts and 48 further moves. DFT took a few steps in 10 trials, and went on to relax 5. The search was for the whole molecule, and didn't look for its reactions, whose products may lie much lower. Starts were put in contact, so a barrier may lie between the gas and a structure here.", "known_errors": "Against 25 measured energies of small molecules on bare MgO, TiO₂ and ZnO, r²SCAN+rVV10 passed our check. It missed them by 0.12 eV on average (20% of their mean), always binding too strongly, and changes between like cases by 0.08 eV (23%). The other methods' errors in the energies were 9% in rev-vdW-DF2, 17% in RPBE-D3, 24% in HSE06-D3 and 19% in ωB97M-V. None of those adsorbates had Ta, so this case counts as unchecked. In 76 adsorptions of molecules on silicon and, less often, its oxide and nitride, mostly weak ones, the mean differences from our values corrected to CCSD(T) were 8% (0.05 eV) for r²SCAN+rVV10, 10% for rev-vdW-DF2, 12% for ωB97M-V, 15% for RPBE-D3 and 17% for HSE06-D3. In 70 random cases, two searches that were at least as thorough as this one differed by over 0.05 eV in five (by up to 1.2 eV, or about 50%), and in a sixth only one of them found a minimum with the molecule whole. So a lower structure is missed in a few per cent or more. In 25 cases, 1.3 to 2 times the area moved the energy by 0.02 eV on average (1%), and 0.19 at most. In 27 cases on nine crystalline faces, a slab half as thick again moved it by 0.01 eV on average (1%) and 0.08 at most, but on rutile TiO₂(110) the thickness moved it by up to 0.3 eV (12%).", "adsorption_energy_eV": {"r²SCAN+rVV10": -0.94, "rev-vdW-DF2": -0.71, "RPBE-D3": -1.21, "HSE06-D3": -1.38, "ωB97M-V": -1.01}, "agreement": "The 5 functionals agree on the sign. They span 0.67 eV, or 71% of r²SCAN+rVV10's value.", "log10_of_the_desorption_rate_per_s": {"about": "Only an estimate, which takes the binding energy for the barrier. Its prefactor of 1e16 per second is assumed, and could be off by two or three powers of ten. Each 0.1 eV of error in the energy is about another, and r²SCAN+rVV10 mostly binds too strongly, so the true rate is probably higher, and may lie outside the range. A reaction may come first.", "150 °C": {"r²SCAN+rVV10": 5, "range_over_the_functionals": [0, 8]}, "300 °C": {"r²SCAN+rVV10": 8, "range_over_the_functionals": [4, 10]}}, "in_r²SCAN+rVV10": {"geometry": {"about": "A bond here is a distance within 0.4 Å of the sum of two covalent radii, or 0.3 Å with H, and a partial one within about 0.7 Å.", "binding": "Its H is near enough to the surface's Mg for a long or partial bond.", "bonds_to_the_surface": {"adsorbate H (which had bonds to 1 C) to surface Mg (which had bonds to 5 O)": {"ang": [2.4], "bond_index_ICOBI": [0.01]}}, "height_of_its_lowest_C_over_the_outermost_Mg_and_O_ang": 2.96, "its_most_changed_bonds_free_and_adsorbed_ang": {"Ta–N": [[2.026, 2.039], [2.027, 2.038], [2.042, 2.038], [2.042, 2.039]]}, "largest_move_in_the_slab_but_for_H_ang": {"O": 0.01}, "shortest_distance_to_its_periodic_images_ang": 4.55}, "parts_of_the_energy_eV": {"straining_the_slab": 0.0, "straining_the_adsorbate": 0.08, "between_its_periodic_images_without_the_slab": -0.02, "joining_the_two_in_those_shapes": -1.0}, "rVV10's_term_within_the_whole_eV": -0.66, "bader_charges_e": {"net_on_the_adsorbate's_atoms": -0.1, "at_its_closest_bonds_before_and_after": {"adsorbate H (which had bonds to 1 C)": [-0.02, -0.05], "surface Mg (which had bonds to 5 O)": [1.74, 1.75]}}, "dipole_of_the_free_adsorbate_debye": 0.68, "shift_of_the_vacuum_level_on_adsorption_eV": -0.4, "other_relaxed_structures": [{"binding": "No atom of it is within bonding distance of the surface, and it has no ordinary hydrogen bond.", "energy_from_the_same_zero_eV": -0.93}, {"binding": "Its Ta is bonded to 1 O of the surface; 3 of its N are each bonded to 1 Mg of the surface. Within the slab 1 Mg–O bond opened.", "closest_bonds": ["adsorbate Ta (which had bonds to 5 N) to surface O (which had bonds to 5 Mg), 2.10 Å", "adsorbate N (which had bonds to 2 C and 1 Ta) to surface Mg (which had bonds to 5 O), 2.27 Å"], "energy_from_the_same_zero_eV": -0.55}], "structure": {"about": "In Å, from the slab's nearest atom, with z along the outward normal.", "cell_ang": [[11.866, 0.0, 0.0], [0.0, 11.866, 0.0], [0.0, 0.0, 28.0]], "adsorbate": ["Ta 2.97 0.05 4.51", "C 5.57 1.58 4.67", "N 4.88 0.50 3.98", "C 5.74 -0.06 2.97", "H 5.90 2.37 3.97", "H 4.94 2.05 5.42", "H 6.48 1.21 5.17", "H 5.21 -0.83 2.40", "H 6.64 -0.51 3.41", "H 6.10 0.72 2.28", "C 1.30 2.59 4.53", "N 2.51 1.97 4.02", "C 3.15 2.88 3.09", "H 1.55 3.51 5.08", "H 0.78 1.92 5.21", "H 0.61 2.87 3.73", "H 3.97 2.38 2.56", "H 3.54 3.77 3.59", "H 2.42 3.25 2.35", "C 2.78 -2.80 3.12", "N 3.42 -1.88 4.04", "C 4.63 -2.50 4.57", "H 1.96 -2.32 2.60", "H 2.39 -3.69 3.64", "H 3.51 -3.18 2.39", "H 4.38 -3.41 5.14", "H 5.15 -1.81 5.24", "H 5.32 -2.80 3.77", "C 2.96 1.26 7.31", "N 2.97 0.06 6.50", "C 2.99 -1.13 7.33", "H 2.93 2.16 6.69", "H 3.85 1.32 7.95", "H 2.08 1.28 7.97", "H 2.11 -1.17 7.98", "H 3.01 -2.03 6.72", "H 3.89 -1.14 7.97", "C 0.20 0.13 2.97", "N 1.05 -0.42 4.00", "C 0.36 -1.48 4.70", "H 0.72 0.88 2.38", "H -0.16 -0.68 2.29", "H -0.71 0.58 3.39", "H -0.55 -1.09 5.19", "H 0.04 -2.28 4.02", "H 0.99 -1.93 5.46"], "nearest_atoms_of_the_slab": ["Mg 0.00 0.00 0.00", "Mg 5.93 0.00 0.00", "Mg 2.97 2.96 0.00", "Mg 2.96 -2.96 0.00", "O 1.49 1.49 0.03", "O 4.45 -1.49 0.03", "O 7.42 1.49 0.03", "O 4.45 1.48 0.02", "O 1.48 -1.48 0.03", "O -1.49 -1.49 0.03", "O 1.48 4.45 0.03", "O 4.45 -4.45 0.04", "Mg 5.93 2.97 -0.01", "Mg 0.00 -2.97 -0.01", "Mg 0.00 2.97 -0.01", "O -1.48 1.48 0.04", "O 7.41 -1.48 0.04", "Mg 5.93 -2.97 -0.01", "O 4.45 4.45 0.04", "O 1.48 -4.45 0.04", "Mg 2.97 0.00 -0.01", "Mg 2.97 5.93 -0.01", "Mg 8.90 0.00 -0.01"]}}, "orbital_levels_from_the_vacuum_eV": {"about": "A thin slab's edges differ from a thick crystal's, and may be those of either face. An empty level within 1.2 eV of the vacuum is left out.", "r²SCAN+rVV10": {"clean_slab_over_the_whole_zone": {"highest_filled": -5.45, "lowest_empty": -1.36}, "free_adsorbate": {"highest_filled": -4.47}, "with_the_adsorbate_on_the_mesh": {"highest_filled": -4.41, "shares_of_those_on_the_adsorbate": [0.98]}}, "HSE06": {"clean_slab_over_the_whole_zone": {"highest_filled": -6.1, "lowest_empty": -1.22}, "free_adsorbate": {"highest_filled": -5.08}, "with_the_adsorbate_on_the_mesh": {"highest_filled": -4.99, "shares_of_those_on_the_adsorbate": [0.99]}}}, "runs_below": "They are those on the slab with its adsorbate, and any that ran out of memory. The references' had like inputs, and are left out with their warnings. The first steps were stopped after six on purpose, which the DFT code can call a failure.", "run_times": ["run in the DFT code that needed more memory, 2 runs: 96 to 688 s each on 8 vCPUs (AMD EPYC).", "relaxations with a learned potential, and not DFT (142 atoms): 68 s on one shared H100.", "search for poses with the learned potential PET-MAD-S 1.6.0 and D3 (142 atoms): 1,845 s on 16 vCPUs (Intel Xeon).", "r²SCAN+rVV10 first steps from several poses in the DFT code, 3 runs (142 atoms): 189 to 869 s each on 8 vCPUs (AMD EPYC, Intel Xeon).", "r²SCAN+rVV10 relaxation, 5 runs (142 atoms): 54 to 405 s each on 8 vCPUs (AMD EPYC, Intel Xeon).", "r²SCAN+rVV10 single point, 3 runs (142 atoms): 255 to 292 s each on 8 vCPUs (AMD EPYC, Intel Xeon).", "rev-vdW-DF2 and RPBE single points (142 atoms): 102 s on 8 vCPUs (Intel Xeon).", "HSE06 single point (142 atoms): 764 s on 8 vCPUs (Intel Xeon).", "ωB97M-V single point (142 atoms): 1,304 s on 16 vCPUs (Intel Xeon)."]}